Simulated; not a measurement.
{"formula": "LiInMo3O8", "space_group": "P3m1", "property": "electronic permittivity and Born charges", "method": {"name": "HSE06 perturbation theory, with the ions held, on the structure from r²SCAN+U (U = 2.7 eV on Mo)", "program": "our DFT code", "known_error": "In our tests of HSE06 on 19 crystals without moments, the electronic permittivity was typically 2% from the measured one, and at worst 35% too low."}, "notes": ["The indices and the reflectance, at normal incidence, hold well below the gap and above the vibrations, and the polarisability is by Clausius and Mossotti's relation. A single permittivity is a mean over directions, and the single index and the reflectance follow from the mean electronic permittivity. The principal indices are listed lowest first, and the birefringence is their spread.", "Tensors have x along a and y in the plane of a and b, and a Born tensor is that of the atom at its site's listed position, with a row for each direction of the field. An element's sites are numbered in the structure's order.", "The structure's stability wasn't tested in HSE06.", "The remaining notes are on the crystal's structure and ground state.", "In r²SCAN+U, our DFT code puts Mo₂O₃, of which our lists have no measured sample, 0.2 eV per Mo below a mixture of Mo and MoO₂, with the metal at its fitted energy. VASP, whose U acts on other orbitals, puts it 0.1 eV above. So the energy of a reaction in which trivalent Mo changes its valence is unsure by a few tenths of an eV per Mo, which can bear on the energy above the hull.", "A U works against bonds between atoms of Mo or W, and favours moments in their place. There are such bonds in this crystal, whose energy above the hull may therefore be much too high, unless the competing phases have them too.", "In our tests on oxides, the gap in r²SCAN with a U missed measured ones by 0.5 eV on average, and was about as often too wide as too narrow."], "structure": {"cell": {"a": 5.746, "c": 5.012}, "sites": [["Li", "1a", 0, 0, 0], ["In", "1b", "1/3", "2/3", 0.0326], ["Mo", "3d", 0.8131, 0.1869, 0.5546], ["O", "1a", 0, 0, 0.3607], ["O", "1c", "2/3", "1/3", 0.8363], ["O", "3d", 0.1585, 0.8415, 0.7795], ["O", "3d", 0.5004, 0.4996, 0.3175]], "relaxed_in": "r²SCAN+U (U = 2.7 eV on Mo)", "starting_structure": "a calculated one from the Materials Project"}, "values": {"electronic_permittivity": 5.8, "refractive_index": 2.41, "principal_refractive_indices": [2.018, 2.583, 2.583], "birefringence": 0.564, "reflectance_below_the_gap": 0.171, "electronic_polarisability_Å3_per_formula_unit": 21.1, "electronic_permittivity_tensor": [[6.67, 0, 0], [0, 6.67, 0], [0, 0, 4.07]], "born_charges_e": [{"site": "Li", "mean": 1.06, "tensor": [[0.88, 0, 0], [0, 0.88, 0], [0, 0, 1.42]]}, {"site": "In", "mean": 4.2, "tensor": [[3.84, 0, 0], [0, 3.84, 0], [0, 0, 4.94]]}, {"site": "Mo", "mean": 3.62, "tensor": [[4.67, -0.65, 1.17], [-0.65, 3.92, -0.67], [1.05, -0.61, 2.26]]}, {"site": "O1", "mean": -2.64, "tensor": [[-3.36, 0, 0], [0, -3.36, 0], [0, 0, -1.21]]}, {"site": "O2", "mean": -0.63, "tensor": [[-0.38, 0, 0], [0, -0.38, 0], [0, 0, -1.15]]}, {"site": "O3", "mean": -2.58, "tensor": [[-2.35, -1.04, -0.27], [-1.04, -3.56, 0.16], [-0.4, 0.23, -1.84]]}, {"site": "O4", "mean": -1.7, "tensor": [[-1.91, 0.42, -0.98], [0.42, -1.43, 0.57], [-0.68, 0.39, -1.76]]}]}, "ground_state": {"method": "r²SCAN+U", "program": "our DFT code", "energy_above_hull_meV_per_atom": 72, "magnetic_order": "none"}, "run_times": {"this_property": ["Our DFT code, HSE06 single point (13 atoms, 36 k-points): 13 s on 16 vCPUs (Intel Xeon).", "Our DFT code, HSE06 DFPT permittivity and Born charges with their ground state (13 atoms, 36 k-points, further k-points of its own for the field's response): 73 s on 16 vCPUs (Intel Xeon).", "Together these used 23 vCPU-minutes."]}}